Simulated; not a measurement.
{"formula": "Cs2NdTbS4", "space_group": "P-3m1", "property": "band gap", "method": {"name": "HSE06, without phonons or spin–orbit coupling", "program": "our DFT code", "known_error": "In our tests on six semiconductors with 4f electrons in the core, HSE06's gap was narrower than the measured one, mostly an edge of absorption, by 0.35 eV on average and by up to 0.6."}, "notes": ["Real 4f levels can lie within the gap, and absorb light below it.", "The remaining notes are on the crystal's structure and ground state.", "Nd and Tb are calculated as trivalent, with their 4f electrons held in the core, so those moments and levels are left out. Their PAW files are pslibrary's, regenerated with an added f projector that was set by agreement with VASP."], "structure": {"cell": {"a": 4.138, "c": 16.059}, "sites": [["Cs", "2d", "1/3", "2/3", 0.2529], ["Nd", "1a", 0, 0, 0], ["Tb", "1b", 0, 0, 0.5], ["S", "2d", "1/3", "2/3", 0.5902], ["S", "2d", "1/3", "2/3", 0.9034]], "relaxed_in": "r²SCAN+rVV10", "starting_structure": "a calculated one from the Open Quantum Materials Database"}, "values": {"band_gap_eV": 3.03, "gap_type": "indirect", "valence_top_at": "Γ", "conduction_bottom_at": "M", "least_direct_gap_eV": 3.51, "least_direct_gap_at": "M"}, "ground_state": {"method": "r²SCAN+rVV10", "program": "our DFT code", "energy_above_hull_meV_per_atom": 5, "band_gap_eV": 2.45, "magnetic_order_without_4f_moments": "none"}, "run_times": {"this_property": ["Our DFT code, HSE06 single point (8 atoms, 72 k-points): 57 s on 16 vCPUs (Intel Xeon)."]}}